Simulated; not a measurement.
{"title": "A matched pair for the selective deposition of Ru: Ru(tmm)(CO)₃, with SiMe₃(NMe₂) as the inhibitor, on Ru(0001) and on hydroxylated Si₃N₄", "precursor": "Ru(tmm)(CO)₃ [tricarbonyl(trimethylenemethane)ruthenium]", "inhibitor": "SiMe₃(NMe₂) [(dimethylamino)trimethylsilane]", "co-reactant": "H₂ [hydrogen]", "series": ["Selective deposition: Ru(tmm)(CO)₃ [tricarbonyl(trimethylenemethane)ruthenium], after each inhibitor, on two surfaces. The first is bare Ru(0001), and the second is β-Si₃N₄(0001) with 6.0 OH and 6.0 NH per nm²", "Selective deposition: Ru(tmm)(CO)₃ [tricarbonyl(trimethylenemethane)ruthenium], after SiMe₃(NMe₂) [(dimethylamino)trimethylsilane], on two surfaces. The first is bare Ru(0001), and the second is each member in turn"], "method": "Plane-wave PAW DFT, on periodic slabs. Learned potentials quenched any glass and proposed the poses and paths, and r²SCAN+rVV10 refined the lowest, so it gives the structures, bond lengths and charges. The other functionals' energies are single points on those structures, with hybrids only where the slab has a gap. A lower pose or path may exist, and only a few sorts of first reaction were searched. On a layer those were up to three sorts at what is left of the surface, and one attack on the inhibitor.", "known_errors": "Such calculations failed our test of whether they predict a measured selectivity. A kinetic rule, which we fixed beforehand, turned their energies into a call of growth on one surface, on the other, or with no selectivity. It was right for 22 of 50 published cases (44%), where always saying “no selectivity” is right for 25. Of the 25 selective cases it got 6 and had 3 backwards, and it called 9 of the other 25 selective. Where all the functionals agreed it was right for 19 of 38. On 24 further cases it got 11, as does that same guess. This tests the slabs, the energies and that rule together, and says nothing of any one energy's accuracy. The simpler comparisons of rates that are given here weren't tested themselves, and neither they nor the methods' agreement should be read as a forecast of whether or where a film grows. Each surface is one small, ideal patch, which is taken to stay as it is. A rate is that of the most reactive site that was found, however scarce, so a face with few such sites can seem as reactive as one with many. Steps, grain boundaries, dirt, later reactions, the precursor's decomposition in the gas and the growth of nuclei are left out, so a ratio of first steps' rates isn't a film's selectivity. This method's transition states missed our check against measurements: r²SCAN+rVV10 put 18 of 19, mostly of small molecules on silicon and metals, lower against the gas than experiments do, and was off by 0.38 eV on average (76% of their mean size, or 3.7 decades in a rate at 250 °C), and rev-vdW-DF2 by 0.30 eV (59%). A second check judged r²SCAN+rVV10's mean errors by pass marks that we fixed beforehand. Its measurements are mostly of small molecules, and its desorptions mostly of weakly bound ones, near 200 K. The 55 free-energy barriers to desorption from metals were 22% off, mostly too high, which passes, but is no better than guessing one value for all (rev-vdW-DF2 was 30% off, mostly too low, and misses). Without Au and Ag r²SCAN+rVV10's error is 32%, which would miss. The 31 on bare oxides and graphite were 18% off, which passes (rev-vdW-DF2 was 29% off, and misses). The 20 prefactors of desorption were 1.5 decades off, mostly too high, which only just passes, but is no better than guessing one value for all. The 16 free-energy barriers to a first reaction on metals were 26% off, mostly too low, which misses (rev-vdW-DF2 was 26% off, mostly too low, and misses). The 14 free-energy barriers to a layer's decomposition on metals were 51% off, mostly too high, which misses, and is no better than guessing one value for all (rev-vdW-DF2 was 50% off, and misses). The worst was four times too high, in a perfect layer that left its fragments no free site, and 3 more layers gave no value. The 10 chances that a precursor reacts at a collision were 4.2 decades off, too high in 8, which misses, and is no better than guessing one value for all (rev-vdW-DF2 was 4.0 decades off, too high in 8, and misses). About half of those references are our estimates from the dose that saturates a face, whereas the calculation is for its best site. The 12 chances that H₂ or CH₄ reacts at a collision with a metal were 1.6 decades off, too high in 12, which passes (rev-vdW-DF2 was 1.0 decades off, too high in 10, and passes). The 43 full layers' densities were 27% off, which misses. On metals the outcome was right for 42 of 43 molecules that react on heating, and 18 of 27 that leave whole, which misses. Another 5 of its slowest cases hadn't ended. No rate was checked for a precursor of Mo, Ru or Hf, on a native oxide, or for any precursor on a layer. The hydroxylated Si₃N₄ slab isn't in its lowest form. The values here count from the slab as it was prepared, unless they say otherwise.", "definitions": "Energies are electronic ones, in eV, with no zero-point term. A binding energy, a top and a reaction energy count from the surface and the molecule apart, and are negative where they lie lower. A reaction's top is its highest saddle, or what stands in for one, and its products may lie higher still. Its barrier is that top above the whole molecule's bound state, as it's given. No barrier was searched between that state and the gas or a path's start, so the desorption barrier is taken as the binding's size. A reaction's values are those of the site where its path was followed, and its product may lie lower at another. A table of the fastest reaction's rates takes each method's own fastest at each temperature. But on a layer each reaction's way in from the gas was followed too, and gives the top where it's the harder step. A layer's loss counts from the intact layer, with any co-reactant apart. It's that of one of the better-held molecules, so a weaker one may go sooner, and the last ones later. A method that has no value for it is given r²SCAN+rVV10's in the fates. Those and the uptakes are a freshly dosed layer's, before any co-reactant. A star marks what is bound to the surface, and ·H a molecule or ligand that has taken up a hydrogen.", "rates": {"about": "Rates are by transition-state theory, from each named method's energies on r²SCAN+rVV10's structures, with a value for each temperature. The spread is the range of the methods' logarithms. rev-vdW-DF2 and optB88-vdW are close kin, so their agreement shows little. Gases are ideal, with their translation, rigid rotation, symmetry number and spin. Calculated vibrations are r²SCAN+rVV10's harmonic ones, of the whole molecule and of the surface's light atoms that it engages. A small imaginary one counts as real, and any under 50 cm⁻¹ is raised to that. Estimated vibrations come from a rule of ours, which turns a gas's rigid motions into soft vibrations and is fitted to calculated ones, so their prefactors are only typical ones. On 919 calculated states, most of them outside that fit, it misses the free energy's thermal part by 12% on average (about 13-fold in a rate at 280 °C), and by far more with bulky ligands, so it's shifted to match a like calculated state where there is one. For a bulky precursor that is bonded or reacting on an insulator's layer, that shift instead comes from fits of ours to how tightly its structure is held, made on about 4,000 calculated states. With each face left out in turn, they miss those states' thermal part by 5% on average (about threefold in a rate at 250 °C). They're less sure in the most crowded states, and at a top that is no saddle. On a conductor's layer the same fits are used, and are less sure, since they were made on insulators. They're corrected there by half of their mean miss on the clean face, for that precursor or else for others. Every site is taken to cover 0.2 nm², to match the calculated one, to ignore its neighbours and to trap each molecule that strikes it while it's empty. Desorption follows from that by detailed balance. “At once” marks a constant over kT/h, about 10¹³ s⁻¹, where this theory fails and no spread is given. A reaction's rate is how fast an unreacted site is converted for good, if that were its only reaction. A product can fall back until its by-product leaves, or until a further step uses it up, which is assumed to take a second. Only the time that a site spends unreacted is counted, unless a reaction's note says otherwise, so a rate can exceed that step's. A layer's group that leaves as a molecule counts as lost only once it's in the gas. An H atom that splits off an arriving molecule on a metal is assumed not to return. The rate includes the wait for a molecule, so it can't exceed the collisions, and methods that all reach that limit may still differ on the barrier. Tunnelling, other conformers and a weakly bound molecule's free gliding are left out, so the spread isn't the whole error. These are single steps on an ideal face, and not rates of growth.", "celsius": [150, 250, 350], "pressures_Pa": {"precursor": 10, "inhibitor": 100, "co-reactant": 100}}, "surfaces": {"Ru(0001)": {"is": "bare Ru(0001)", "work_function_eV": {"r²SCAN+rVV10": 5.15}}, "hydroxylated Si₃N₄": {"is": "β-Si₃N₄(0001) with 6.0 OH and 6.0 NH per nm²", "note": "The crystal's own narrow channels run straight through the slab, to its held back. Its lowest empty level lies at its back.", "slab's_band_edges_from_the_vacuum_eV": {"r²SCAN+rVV10": {"highest_filled": -6.61, "lowest_empty": -1.92}, "HSE06-D3(BJ)": {"highest_filled": -7.25, "lowest_empty": -2.17}}}}, "precursor_on_the_clean_surfaces": {"Ru(0001)": {"doubts": ["Some of these results are doubtful; see the notes after them."], "whole_molecule": {"held_by": "10 bonds between its C and the face's Ru, 3 bonds between its Ru and the face's Ru and 1 bond between its O and the face's Ru", "shortest_distances_Å": {"its C to the face's Ru": 2.0, "its Ru to the face's Ru": 2.66, "its O to the face's Ru": 2.19}, "its_most_stretched_bond": "Ru–C, by 61%", "bader_charge_of_the_bound_molecule_e": -1.39, "binding_energy_eV": {"r²SCAN+rVV10": -4.17, "rev-vdW-DF2": -3.54, "optB88-vdW": -3.2, "spread": "0.97 eV (23%)"}, "vibrations": "calculated", "desorption": {"log10_prefactor_per_second_at_250_C": 18.9, "log10_rate_constant_per_second": {"r²SCAN+rVV10": [-32.3, -22.5, -15.8], "rev-vdW-DF2": [-24.7, -16.3, -10.7], "optB88-vdW": [-20.7, -13.1, -8.0], "spread": [11.6, 9.4, 7.8]}}}, "fastest_reaction_by_r²SCAN+rVV10_at_250_C": {"equation": "Ru(tmm)(CO)₃ → C₇H₅O₃Ru* + H*, by C–H scission", "doubts": ["Its top is the highest structure on the lowest way through all that DFT's search calculated, and may be no true saddle.", "Some of these results are doubtful; see the notes after them."], "sort": "scission of one of its C–H bonds", "lengths_at_its_top_Å": {"C–H, parting": 1.57}, "bader_charge_of_the_gas's_atoms_at_its_end_e": -1.74, "reaction_energy_eV": {"r²SCAN+rVV10": -4.55, "rev-vdW-DF2": -3.88, "optB88-vdW": -3.49, "spread": "1.06 eV (23%)"}, "vibrations": "calculated", "log10_prefactor_per_second_at_250_C": 13.1, "notes_on_the_results": {"doubts": ["An approximate top stands in for its transition state, so its rate is rough."]}}, "other_reactions": [{"equation": "Ru(tmm)(CO)₃ → Ru(tmm)(CO)₂* + CO*", "doubts": ["Some of these results are doubtful; see the notes after them."], "r²SCAN+rVV10": {"reaction_energy_eV": -4.26}, "notes_on_the_results": {"doubts": ["At 250 °C its product mostly falls back.", "Its top has no imaginary vibration among the atoms that were moved, so it's very flat, or needs more of the face to move.", "Its reaction energy is that of a lower form of the product, to which no way was calculated."]}}], "notes_on_the_results": {"doubts": ["The bound molecule has a bond far longer than in the gas (Ru–C, by 61%), so it's only loosely called whole. Its binding, and the barriers that count from it, are those of a molecule that has already opened or partly come apart."]}}, "hydroxylated Si₃N₄": {"cell": "1.50 nm², 150 atoms before the gas, 1×1 k-points and 540 eV", "whole_molecule": {"held_by": "no bond or hydrogen bond, going by distances", "shortest_distances_Å": {"its O to the face's H": 2.45}, "bader_charge_of_the_bound_molecule_e": -0.01, "binding_energy_eV": {"r²SCAN+rVV10": -0.66, "rev-vdW-DF2": -0.5, "optB88-vdW": -0.7, "HSE06-D3(BJ)": -0.64, "ωB97M-V": -0.71, "spread": "0.21 eV (32%)"}, "vibrations": "calculated", "desorption": {"log10_prefactor_per_second_at_250_C": 17.3, "log10_rate_constant_per_second": {"r²SCAN+rVV10": [10.7, 12.0, 12.8], "rev-vdW-DF2": [12.6, "at once", "at once"], "optB88-vdW": [10.2, 11.6, 12.5], "HSE06-D3(BJ)": [11.0, 12.2, 13.0], "ωB97M-V": [10.2, 11.6, 12.5], "spread": [2.4, null, null]}}}, "fastest_reaction_by_r²SCAN+rVV10_at_250_C": {"equation": "O–H* + Ru(tmm)(CO)₃ → O–Ru(CO)₃(tmm·H)*", "doubts": ["Some of these results are doubtful; see the notes after them."], "sort": "addition of the face's O–H to its tmm ligand and its Ru", "lengths_at_its_top_Å": {"O–H, parting": 1.52, "H–C, forming": 1.27, "Ru–O, forming": 3.11}, "bader_charge_of_the_gas's_atoms_at_its_end_e": 0.7, "reaction_energy_eV": {"r²SCAN+rVV10": -0.9, "rev-vdW-DF2": -0.72, "optB88-vdW": -1.0, "HSE06-D3(BJ)": -0.86, "ωB97M-V": -0.98, "spread": "0.28 eV (31%)"}, "vibrations": "calculated", "log10_prefactor_per_second_at_250_C": 12.6, "notes_on_the_results": {"doubts": ["A path with a saddle 0.35 eV lower was passed over, for its poorer product or its other stages.", "Its reaction energy is that of a lower form of the product, to which no way was calculated."]}}, "other_reactions": [{"equation": "Ru(tmm)(CO)₃ → Ru(tmm)(CO)₂* + CO", "r²SCAN+rVV10": {"reaction_energy_with_the_by_product_in_the_gas_eV": 0.86}}]}}, "inhibitor_on_the_clean_surfaces": {"Ru(0001)": {"whole_molecule": {"held_by": "1 bond between its N and the face's Ru", "shortest_distances_Å": {"its N to the face's Ru": 2.35}, "its_most_stretched_bond": "Si–N, by 5%", "bader_charge_of_the_bound_molecule_e": 0.03, "binding_energy_eV": {"r²SCAN+rVV10": -1.45, "rev-vdW-DF2": -1.1, "optB88-vdW": -1.15, "spread": "0.35 eV (24%)"}, "vibrations": "calculated", "desorption": {"log10_prefactor_per_second_at_250_C": 18.7, "log10_rate_constant_per_second": {"r²SCAN+rVV10": [1.7, 5.0, 7.2], "rev-vdW-DF2": [5.9, 8.4, 10.0], "optB88-vdW": [5.3, 7.9, 9.6], "spread": [4.2, 3.4, 2.8]}}}, "fastest_reaction_by_r²SCAN+rVV10_at_250_C": {"equation": "SiMe₃(NMe₂) → C₅H₁₄NSi* + H*, by C–H scission", "doubts": ["Some of these results are doubtful; see the notes after them."], "sort": "scission of one of its C–H bonds", "lengths_at_its_top_Å": {"C–H, parting": 1.45}, "bader_charge_of_the_gas's_atoms_at_its_end_e": -0.6, "reaction_energy_eV": {"r²SCAN+rVV10": -2.25, "rev-vdW-DF2": -1.81, "optB88-vdW": -1.68, "spread": "0.57 eV (25%)"}, "vibrations": "calculated", "log10_prefactor_per_second_at_250_C": 12.0, "notes_on_the_results": {"doubts": ["Its reaction energy is that of a lower form of the product, to which no way was calculated."]}}, "other_reactions": [{"equation": "SiMe₃(NMe₂) → SiMe₃* + NMe₂*", "doubts": ["Some of these results are doubtful; see the notes after them."], "r²SCAN+rVV10": {"reaction_energy_eV": -2.14}, "notes_on_the_results": {"doubts": ["No path was found.", "On its path the molecule comes near its periodic image, so the values include that contact.", "Its reaction energy is that of a lower form of the product, to which no way was calculated."]}}]}, "hydroxylated Si₃N₄": {"cell": "1.50 nm², 150 atoms before the gas, 1×1 k-points and 540 eV", "whole_molecule": {"held_by": "1 hydrogen bond between its N and the face's H", "shortest_distances_Å": {"its N to the face's H": 1.51}, "bader_charge_of_the_bound_molecule_e": 0.13, "binding_energy_eV": {"r²SCAN+rVV10": -0.94, "rev-vdW-DF2": -0.92, "optB88-vdW": -1.1, "HSE06-D3(BJ)": -0.99, "ωB97M-V": -0.89, "spread": "0.21 eV (22%)"}, "vibrations": "calculated", "desorption": {"log10_prefactor_per_second_at_250_C": 17.7, "log10_rate_constant_per_second": {"r²SCAN+rVV10": [7.4, 9.4, 10.7], "rev-vdW-DF2": [7.6, 9.6, 10.9], "optB88-vdW": [5.5, 7.9, 9.4], "HSE06-D3(BJ)": [6.8, 8.9, 10.3], "ωB97M-V": [7.9, 9.8, 11.1], "spread": [2.4, 1.9, 1.7]}}}, "fastest_reaction_by_r²SCAN+rVV10_at_250_C": {"equation": "O–H* + SiMe₃(NMe₂) → O–SiMe₃* + HNMe₂", "doubts": ["Some of these results are doubtful; see the notes after them."], "sort": "exchange of its NMe₂ with the face's O–H", "lengths_at_its_top_Å": {"O–H, parting": 2.28, "H–N, forming": 1.01, "Si–O, forming": 1.79}, "reaction_energy_with_the_by_product_in_the_gas_eV": {"r²SCAN+rVV10": -0.99, "rev-vdW-DF2": -0.93, "optB88-vdW": -1.08, "HSE06-D3(BJ)": -1.11, "ωB97M-V": -1.05, "spread": "0.18 eV (18%)"}, "desorption_barrier_of_the_by_product_eV": {"r²SCAN+rVV10": 0.81, "rev-vdW-DF2": 0.8, "optB88-vdW": 0.91, "HSE06-D3(BJ)": 0.82, "ωB97M-V": 0.74, "spread": "0.17 eV (21%)"}, "vibrations": "calculated", "log10_prefactor_per_second_at_250_C": 10.7, "notes_on_the_results": {"doubts": ["A stretch of its way has no located saddle, and a higher one may lie there.", "One of its bonds parts where no saddle was located, so its saddle is that of another stage."]}}}}, "inhibitor_layers": {"Ru(0001)": {"form": "a layer of SiC₅H₁₄N from SiMe₃(NMe₂), held by C–Ru and N–Ru bonds (SiMe₃(NMe₂) → SiC₅H₁₄N* + ½ H₂)", "molecules_in_the_cell": 3, "molecules_per_nm2": 1.9, "height_Å": 5.4, "bonds_to_the_face": {"C–Ru": {"for_each_molecule": 3.0, "mean_Å": 2.33}, "N–Ru": {"for_each_molecule": 1.0, "mean_Å": 2.34}}, "share_of_the_face_hidden_from_above": 0.8, "widest_opening_from_above_Å": 1.8, "widest_opening_with_one_missing_Å": 7.6, "energy_of_adding_the_first_eV": {"r²SCAN+rVV10": -1.65, "rev-vdW-DF2": -1.35, "optB88-vdW": -1.29, "spread": "0.36 eV (22%)"}, "loss_by_heat": {"equation": "C₅H₁₄NSi* → CH₂* + C₄H₁₂NSi*", "doubts": ["Only the scission of one of each molecule's Si–C bonds was searched. Its other bonds may part far sooner.", "Some of these results are doubtful; see the notes after them."], "reaction_energy_eV": {"r²SCAN+rVV10": -0.73, "rev-vdW-DF2": -0.68, "optB88-vdW": -0.59, "spread": "0.14 eV (19%)"}, "vibrations": "calculated and estimated", "log10_rate_of_crossing_its_top_per_molecule_per_second": {"r²SCAN+rVV10": [10.1, 10.6, 11.0], "rev-vdW-DF2": [10.3, 10.8, 11.1], "optB88-vdW": [9.4, 10.1, 10.5], "spread": [0.9, 0.7, 0.6]}, "notes_on_the_results": {"doubts": ["By r²SCAN+rVV10 at 250 °C its product mostly falls back, so its rate of crossing is an upper limit on its decomposing by this path.", "Another proposed path, which might be lower, came to nothing in DFT.", "In C₅H₁₄NSi* → CH₂* + C₄H₁₂NSi* nothing was followed to the gas. Its products were reached by no joined path, and may still lie far above their lowest places. So the molecule may decompose nearly as fast as it crosses that top.", "Its reaction energy is that of a lower form of the product, to which no way was calculated."]}}, "loss_by_H₂": {"equation": "C₅H₁₄NSi* + H₂ → SiMe₃(NMe₂) + H*", "doubts": ["Some of these results are doubtful; see the notes after them."], "reaction_energy_with_the_by_product_in_the_gas_eV": {"r²SCAN+rVV10": 0.61, "rev-vdW-DF2": 0.45, "optB88-vdW": 0.54, "spread": "0.16 eV (26%)"}, "vibrations": "calculated", "log10_rate_per_molecule_per_second": {"r²SCAN+rVV10": [-1.6, 2.5, 4.5], "rev-vdW-DF2": [1.6, 3.6, 3.9], "optB88-vdW": [2.0, 3.4, 3.5], "spread": [3.6, 1.1, 1.0]}, "notes_on_the_results": {"doubts": ["Its path passes through a minimum at -1.14 eV in r²SCAN+rVV10, and its rate includes the wait there, with another state's vibrations standing in for that minimum's.", "This is of H₂'s binding. The face has rearranged under the bound molecule, in that 2 of its Ru–C and 1 of its Ru–H bonds parted. The binding includes that, and no barrier to it was searched for.", "This is of H₂'s binding. The bound molecule has a bond far longer than in the gas (H–H, by 31%), so it's only loosely called whole.", "The layer is crowded, in that its weakest molecule gains 0.4 eV less than a lone one in r²SCAN+rVV10. Any one molecule's loss can relieve that, so a fast loss may only thin the layer."]}}}, "hydroxylated Si₃N₄": {"form": "a layer of SiC₃H₉ from SiMe₃(NMe₂), held by Si–O bonds, in place of some of the face's H (SiMe₃(NMe₂) + H* → SiC₃H₉* + C₂H₇N)", "molecules_in_the_cell": 3, "molecules_per_nm2": 2.0, "height_Å": 3.3, "bonds_to_the_face": {"Si–O": {"for_each_molecule": 1.0, "mean_Å": 1.66}}, "share_of_the_face_hidden_from_above": 0.67, "widest_opening_from_above_Å": 1.6, "widest_opening_with_one_missing_Å": 8.0, "face's_protons_left_in_the_cell": {"N–H": 9, "O–H": 6}, "energy_of_adding_the_first_eV": {"r²SCAN+rVV10": -1.01, "rev-vdW-DF2": -0.94, "optB88-vdW": -1.08, "HSE06-D3(BJ)": -1.11, "ωB97M-V": -1.07, "spread": "0.17 eV (17%)"}, "loss_by_heat": {"equation": "C₃H₉OSi* + H* → C₃H₁₀OSi", "reaction_energy_with_the_by_product_in_the_gas_eV": {"r²SCAN+rVV10": 4.35, "rev-vdW-DF2": 4.04, "optB88-vdW": 4.3, "HSE06-D3(BJ)": 4.49, "ωB97M-V": 4.44, "spread": "0.45 eV (10%)"}, "vibrations": "calculated", "log10_rate_per_molecule_per_second": {"r²SCAN+rVV10": [-31.3, -21.7, -15.1], "rev-vdW-DF2": [-27.7, -18.7, -12.7], "optB88-vdW": [-30.7, -21.1, -14.7], "HSE06-D3(BJ)": [-33.0, -23.0, -16.3], "ωB97M-V": [-32.4, -22.6, -15.9], "spread": [5.3, 4.3, 3.6]}, "notes_on_the_results": {"doubts": ["Its energy rises all the way to its products, with no transition state."]}}, "loss_by_H₂": {"equation": "C₃H₉Si* + H₂ → C₃H₁₀Si + H*", "reaction_energy_with_the_by_product_in_the_gas_eV": {"r²SCAN+rVV10": 1.42, "rev-vdW-DF2": 1.36, "optB88-vdW": 1.6, "HSE06-D3(BJ)": 1.44, "ωB97M-V": 1.49, "spread": "0.24 eV (17%)"}, "vibrations": "calculated", "log10_rate_per_molecule_per_second": {"r²SCAN+rVV10": [-27.7, -21.7, -17.6], "rev-vdW-DF2": [-26.8, -20.9, -17.0], "optB88-vdW": [-27.7, -21.7, -17.6], "HSE06-D3(BJ)": [-27.9, -21.8, -17.7], "ωB97M-V": [-29.5, -23.1, -18.8], "spread": [2.7, 2.2, 1.8]}}}}, "precursor_on_a_full_layer": {"Ru(0001)": {"note": "These take the layer as given, though r²SCAN+rVV10 doesn't show it to stay at 150 or 250 or 350 °C.", "cell": "1.57 nm², with 163 atoms in the slab and its layer, 2×2 k-points and a cutoff of 540 eV", "not_searched": ["No attack on the inhibitor was searched, since none of the usual sorts suits it and this precursor."], "whole_molecule": {"held_by": "no bond or hydrogen bond, going by distances", "shortest_distances_Å": {"its O to an inhibitor's H": 2.4}, "height_of_its_Ru_above_the_undisturbed_layer's_highest_heavy_atom_Å": 2.3, "bader_charge_of_the_bound_molecule_e": -0.02, "binding_energy_eV": {"r²SCAN+rVV10": -0.45, "rev-vdW-DF2": -0.33, "optB88-vdW": -0.55, "spread": "0.22 eV (49%)"}, "vibrations": "estimated", "desorption": {"log10_rate_constant_per_second": {"r²SCAN+rVV10": ["at once", "at once", "at once"], "rev-vdW-DF2": ["at once", "at once", "at once"], "optB88-vdW": [12.3, "at once", "at once"]}}}, "notes_on_the_results": {"doubts": ["The whole precursor binds more strongly once it has entered between the inhibitors, which is listed as a reaction."]}}}, "precursor_on_a_layer_with_one_molecule_missing": {"Ru(0001)": {"note": "These take the layer as given, though r²SCAN+rVV10 doesn't show it to stay at 150 or 250 or 350 °C.", "cell": "1.57 nm², with 142 atoms in the slab and its layer, 2×2 k-points and a cutoff of 540 eV", "not_searched": ["No further reaction was searched, since in the learned potential the precursor reacts freely with the face itself."], "whole_molecule": {"held_by": "bonding of its C to the face's Ru, bonding of its Ru to the face's Ru and bonding of its O to the face's Ru", "shortest_distances_Å": {"its Ru to the face's Ru": 2.62, "its C to the face's Ru": 1.95}, "height_of_its_Ru_above_the_undisturbed_layer's_highest_heavy_atom_Å": -2.3, "bader_charge_of_the_bound_molecule_e": -1.38, "binding_energy_eV": {"r²SCAN+rVV10": -3.9, "rev-vdW-DF2": -3.33, "optB88-vdW": -3.19, "spread": "0.71 eV (18%)"}, "vibrations": "estimated", "desorption": {"log10_prefactor_per_second_at_250_C": 19.0, "log10_rate_constant_per_second": {"r²SCAN+rVV10": [-27.3, -18.4, -12.4], "rev-vdW-DF2": [-20.4, -12.9, -7.8], "optB88-vdW": [-18.8, -11.6, -6.7], "spread": [8.5, 6.8, 5.7]}}}, "fastest_reaction_by_r²SCAN+rVV10_at_250_C": {"equation": "Ru(tmm)(CO)₃ → Ru(tmm)(CO)₂* + CO*", "doubts": ["Some of these results are doubtful; see the notes after them."], "sort": "scission of its Ru–CO bond", "vibrations": "estimated", "notes_on_the_results": {"doubts": ["Its energy rises all the way to its products, with no transition state. By r²SCAN+rVV10 at 250 °C its product mostly falls back, so its rate rests on the assumed further step, and would be higher if that is quicker, as when its parts move apart on the metal or one of them desorbs."]}}}, "hydroxylated Si₃N₄": {"cell": "1.50 nm², with 174 atoms in the slab and its layer, 1×1 k-points and a cutoff of 540 eV", "not_searched": ["No attack on the inhibitor was searched, since none of the usual sorts suits it and this precursor."], "whole_molecule": {"held_by": "no bond or hydrogen bond, going by distances", "shortest_distances_Å": {"its C to the face's H": 2.35}, "height_of_its_Ru_above_the_undisturbed_layer's_highest_heavy_atom_Å": 1.2, "bader_charge_of_the_bound_molecule_e": 0.01, "binding_energy_eV": {"r²SCAN+rVV10": -0.7, "rev-vdW-DF2": -0.57, "optB88-vdW": -0.85, "HSE06-D3(BJ)": -0.73, "ωB97M-V": -0.77, "spread": "0.28 eV (40%)"}, "vibrations": "estimated", "desorption": {"log10_prefactor_per_second_at_250_C": 17.6, "log10_rate_constant_per_second": {"r²SCAN+rVV10": [10.5, 11.9, 12.8], "rev-vdW-DF2": [12.1, "at once", "at once"], "optB88-vdW": [8.8, 10.5, 11.6], "HSE06-D3(BJ)": [10.2, 11.6, 12.5], "ωB97M-V": [9.7, 11.3, 12.2], "spread": [3.3, null, null]}}}, "fastest_reaction_by_r²SCAN+rVV10_at_250_C": {"equation": "O–H* + Ru(tmm)(CO)₃ → O–Ru(CO)₃(tmm·H)*", "doubts": ["Some of these results are doubtful; see the notes after them."], "sort": "addition of the face's O–H to its tmm ligand and its Ru", "lengths_at_its_top_Å": {"O–H, parting": 1.63, "H–C, forming": 1.22, "Ru–O, forming": 3.02}, "vibrations": "calculated and estimated", "log10_prefactor_per_second_at_250_C": 12.5, "notes_on_the_results": {"doubts": ["By r²SCAN+rVV10 at 250 °C its product mostly falls back, so its rate rests on the assumed further step, and would be higher if that is quicker."]}}, "other_reactions": [{"equation": "Ru(tmm)(CO)₃ → Ru(tmm)(CO)₂* + CO", "doubts": ["Some of these results are doubtful; see the notes after them."], "r²SCAN+rVV10": {"reaction_energy_with_the_by_product_in_the_gas_eV": 0.77}, "notes_on_the_results": {"doubts": ["Its saddle wasn't followed down to the reactants and the products."]}}]}}, "comparison": {"about": "These are calculated steps on ideal slabs, and no forecast of whether or where a film grows, even where the methods agree. A rule that we built on such steps called 22 of 50 published cases of selective deposition rightly (44%), where always saying “no selectivity” gets 25. What follows comes from the same states as the rates above. The precursor's uptake is how often an empty site gains it for at least a second. Where the bound molecule stays that long, every collision is assumed to count, less any that a calculated saddle before that state turns back. Otherwise it's the collisions times the chance of its likeliest reaction that leaves its central atom there. It has a range where a product can fall back or carry that atom off, or where the whole molecule, if it ignored its neighbours, would fill most sites but leaves within a second, as the further step that uses that state up takes a second or no time. Where r²SCAN+rVV10 has a by-product leave within that second, its calculated exit is the further step, and gives no range. By our own criterion the inhibitor stays where a lone molecule takes the layer's form within 100 s at 100 Pa, and then can't return to the gas within a second. A form that loses an H to a metal, or an acidic one to a bare metallic nitride's N or a metal's adsorbed O (whose hop to the metal is assumed), stays instead unless it's over 0.2 eV uphill in free energy, with that H adsorbed or gone as H₂ at 0.1 Pa, and always where we lack the H's energy. The layer is then taken to be complete, unless heat removes one of its molecules, or takes one over the top of a scission on a metal (other than a β hydrogen's), within a second, which may only thin it, and the precursor then has no rate. Nor has it where a form that wouldn't last crosses such a top, or loses one of two fragments other than H, sooner than it returns to the gas. Otherwise, where no form stays the surface is taken to be clean, though a few molecules may still break there, and where only another form does, whose layer wasn't calculated, the precursor has no rate. A layer is full by our own cut-off on what a further molecule gains, and a missing molecule's site is as it was before the inhibitor came. Further bonds, cross-links and reactions of a molecule's leftover ligands are left out, and only a few sorts of loss were searched. A form that has given off a by-product is assumed not to return, though on a hydroxylated oxide it might, by taking a neighbouring OH's proton.", "the_inhibitor's_fate": {"Ru(0001)": {"note": "These leave out a possible way of decomposing, which wasn't searched.", "r²SCAN+rVV10": ["thins or decomposes", "thins or decomposes", "thins or decomposes"], "rev-vdW-DF2": ["thins or decomposes", "thins or decomposes", "thins or decomposes"], "optB88-vdW": ["thins or decomposes", "thins or decomposes", "thins or decomposes"]}, "hydroxylated Si₃N₄": {"r²SCAN+rVV10": ["stays", "stays", "stays"], "rev-vdW-DF2": ["stays", "stays", "stays"], "optB88-vdW": ["stays", "stays", "stays"], "HSE06-D3(BJ)": ["stays", "stays", "stays"], "ωB97M-V": ["stays", "stays", "stays"]}}, "log10_of_the_precursor's_uptake_on_Ru(0001)_over_that_on_hydroxylated Si₃N₄": {"without the inhibitor": {"r²SCAN+rVV10": [14.7, 12.8, 11.8], "rev-vdW-DF2": [14.9, 13.0, "11.6 to 13.1"], "optB88-vdW": [12.8, 11.3, 10.9], "spread": [2.1, 1.7, 2.2]}}, "at_250_C": {"the inhibitor": "By r²SCAN+rVV10, on Ru(0001) the inhibitor thins or decomposes, and on hydroxylated Si₃N₄ it stays. On Ru(0001) heat breaks up a better-held molecule of the layer in very roughly 10^-11 s (C₅H₁₄NSi* → CH₂* + C₄H₁₂NSi*, -0.7 eV), though its fragments may rejoin. What that leaves can differ from the calculated gap. On Ru(0001) H₂ removes a better-held molecule of the layer in about 10^-3 s (C₅H₁₄NSi* + H₂ → SiMe₃(NMe₂) + H*, +0.6 eV), which may only thin it, as it's crowded. What that leaves can differ from the calculated gap. On hydroxylated Si₃N₄ one more molecule would still lower the free energy, by about 0.3 eV, so a real layer may be denser, and may block better.", "without the inhibitor": "By r²SCAN+rVV10, on Ru(0001) the precursor binds by 4.2 eV and stays, and is assumed to be taken up at every collision, which is an upper limit, as any barrier on its way in is left out. On Ru(0001) its bound state already has a bond far longer than in the gas, and so is partly reacted. On hydroxylated Si₃N₄ the precursor is taken up by reacting (O–H* + Ru(tmm)(CO)₃ → O–Ru(CO)₃(tmm·H)*), at about 10^-9 s⁻¹. On hydroxylated Si₃N₄ that reaction may have an easier way than the one that is given, so the rate may be too low. Its calculated uptake is at least tenfold faster on Ru(0001) by all 3 methods."}}, "run_times": {"about": "Measured hours of all the calculations that this pair draws on, most of which other records share. A card is a GPU.", "programs": ["dft", "dft", "PET-MAD-S 1.6.0", "simple-dftd3 1.7"], "r²SCAN+rVV10": {"core_hours": 1796.66}, "rev-vdW-DF2": {"core_hours": 166.04}, "optB88-vdW": {"core_hours": 177.96}, "HSE06-D3(BJ)": {"core_hours": 4.07, "card_hours": 0.22}, "ωB97M-V": {"core_hours": 18.06, "card_hours": 0.48}, "searches, and other runs": {"core_hours": 887.49, "card_hours": 0.27}}}